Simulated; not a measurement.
{"formula": "K3Nb8O21", "space_group": "P6_3/mcm", "property": "Bader charges", "method": {"name": "r²SCAN, with Bader's analysis of the density", "program": "our DFT code", "known_error": "In our tests on over 100 crystals, our DFT code's and VASP's mean charges of an element differed by 0.01 e in the median, and by about 0.3 e at most, in perchlorates, where our DFT code's match a calculation with all the electrons."}, "notes": ["Sites are numbered by element in the order of the structure's list, and are given only where an element's atoms differ by 0.05 e or more.", "A Bader charge is not an oxidation state: in a salt it's usually smaller, and in an alloy it also counts how the atoms share the space.", "Our own script averages the atoms' charges, and gives any maximum of the density on a bond between two like atoms of a non-metal or metalloid to those atoms.", "Electrons between the atoms, as in an electride, count as an atom's unless the density has a maximum there."], "values": {"mean_charges_e": {"K": 0.89, "Nb": 2.85, "O": -1.21}, "charges_of_unlike_sites_e": {"Nb1": 2.89, "Nb2": 2.83, "O1": -1.17, "O2": -1.28, "O3": -1.19}, "mean_basin_volumes_Å3": {"K": 19.3, "Nb": 9.2, "O": 14.6}}, "structure": {"cell": {"a": 9.182, "c": 12.028}, "sites": [["K", "6g", 0.405, 0, 0.25], ["Nb", "4d", "1/3", "2/3", 0], ["Nb", "12k", 0.249, 0, 0.5946], ["O", "6g", 0.7964, 0, 0.25], ["O", "12k", 0.201, 0, 0.0731], ["O", "24l", 0.1676, 0.4811, 0.5955]], "relaxed_in": "r²SCAN", "starting_structure": "a measured one from the Crystallography Open Database"}, "ground_state": {"method": "r²SCAN", "program": "our DFT code", "energy_above_hull_meV_per_atom": 0, "magnetic_order": "none"}, "notes_on_the_results": {"notes": ["The remaining notes are on the crystal's structure and ground state.", "The ground state's Fermi level lies about 0.7 eV above a gap of about 2.4 eV, with 2 electrons between them for every 64 atoms."]}, "run_times": {"this_property": ["Our DFT code, r²SCAN single point with Bader charges (64 atoms, 144 k-points): 55 s on 16 vCPUs (Intel Xeon)."]}}